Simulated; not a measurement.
{"formula": "Ba2FeNi2N2", "space_group": "Cmce", "property": "magnetic ground state among collinear orders", "method": {"name": "r²SCAN", "program": "dft", "known_error": "On metals of V to Ni other than oxides and halides in our tests, it told rightly whether a magnet has a net moment or is an antiferromagnet in 82 of 96, made strong magnets' net moments 14% too large on average, and gave moments to 13 of 22 that have no magnetic order. Its competing phases and elements may have used any of our builds. Put on one zero, their energies agreed within 0.13 meV per atom in nine of ten, but about one magnetic run in fifty ended in another state."}, "notes": ["The moments are spins alone, and a site's is that within a sphere whose radius is about 0.4 of its atom's shortest bond.", "Plain r²SCAN's moments in the antiferromagnetic metals that we tested were about right where the measured ones are large, but 1 to 2 μB too high where those are about 2 μB or less. Plain r²SCAN also gives moments, small or large, to many metals that have no magnetic order."], "caution": "Some of these results are doubtful; see the notes after them.", "values": {"magnetic_order": "antiferromagnetic", "kind_of_order_is_decided_in_this_method": true, "net_moment_μB_per_formula_unit": 0.0, "site_moments_μB": {"Fe": [2.45, -2.45], "Ni": [0.33, -0.33], "N": [0.09, -0.09]}, "list_of_orders": [{"order": "the ground state's order (spins opposed in none of the Fe–Fe pairs at 5.17 Å, all at 6.31 Å and all at 6.42 Å)", "energy_meV_per_magnetic_atom": -10.3}, {"order": "spins opposed in half of the Fe–Fe pairs at 5.17 Å, half at 6.31 Å and half at 6.42 Å", "energy_meV_per_magnetic_atom": -3.9}, {"order": "parallel spins on Fe with Ni opposed", "energy_meV_per_magnetic_atom": 0}, {"order": "spins opposed in half of the Fe–Fe pairs at 5.17 Å, half at 6.31 Å and none at 6.42 Å", "energy_meV_per_magnetic_atom": 0.5}, {"order": "spins opposed in all of the Fe–Fe pairs at 5.17 Å, none at 6.31 Å and all at 6.42 Å", "energy_meV_per_magnetic_atom": 12.3}]}, "structure": {"cell": {"a": 7.121, "b": 10.426, "c": 7.506}, "sites": [["Ba", "8f", 0, 0.1663, 0.4126], ["Fe", "4a", 0, 0, 0], ["Ni", "8e", 0.25, 0.4239, 0.25], ["N", "8f", 0, 0.0745, 0.7733]], "relaxed_in": "r²SCAN", "starting_structure": "a calculated one, made by putting other elements into a structure from the Materials Project or the Crystallography Open Database and relaxing it with the learned potential PET-OMat"}, "ground_state": {"method": "r²SCAN", "program": "dft", "energy_above_hull_meV_per_atom": 64}, "notes_on_the_results": {"notes": ["By their coarse meshes of k-points, the list's energies can be several meV off.", "The crystal's relaxation began in space group Aea2 with 14 atoms in the primitive cell, and ended within 0.03 Å of the higher symmetry of space group Cmce.", "Spins are parallel out to 5.17 Å, and opposed in all of the Fe–Fe pairs at 6.31 Å and in all at 6.42 Å. The spins form alternating (010) layers, 5.2 Å apart. The pairs that N bridges at over 140° are Ni–N–Ni at 3.56 Å (169°), all parallel.", "This is the lowest state found from nine collinear starts. The list's distances and energies, per Fe, are from rougher runs with fewer k-points, on the structure relaxed from parallel spins. With the two compared states relaxed and with the full k-points, this state lies 10.7 meV per Fe below the state whose large Fe spins are parallel. The list leaves out further states, from +6.5 up.", "Without a U, r²SCAN may turn an insulating nitride with moments into a metal: in our tests HSE06 opened a gap of over 0.3 eV in 12 of 40 such metals."]}}